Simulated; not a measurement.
{"formula": "C6H10CdCl4N2", "space_group": "P2_1/c", "property": "orbital make-up of the electronic states", "method": {"name": "r²SCAN+rVV10, with Löwdin's projections of the states", "program": "our DFT code", "known_error": "In our tests on 61 crystals, our DFT code and VASP agreed within 0.05 eV on a centre and 1 point on a share nine times in ten, but another choice of orbitals often changes a share by 10 to 60% of itself, and typically moves a centre by 0.1 eV, or by 0.3 for an early metal's d and 0.7 for a metal's p."}, "notes": ["Our DFT code projects the states on free atoms' orbitals, made orthogonal by Löwdin's method, and our own script averages over energy, so counts and shares are approximate.", "A shell's centre is the mean energy of the middle 80% of its filled states, over all its element's atoms, and its marks are the means around their 10% and 90% points. Its count includes its share of the bonds, so a formally empty shell has one too.", "What a shell has below the lowest energy that is counted, as in the 2s bands of N, O and F, is left out, so its count can be short.", "In our tests against measurement (in arXiv:1505.05245 and arXiv:2007.11150), r²SCAN put the d states of Zn and Cd 1.6 to 3.2 eV too high.", "Energies are from the valence-band top, and states are counted down to −12 eV, or −17 for Cd 4d. A shell may have gaps between its marks, so its centre is a mean and needn't be a level. Weight in a distant band can pull a mark far out, and the centre too.", "The shares of the highest filled and the lowest empty state are means over any states that are degenerate with them. Those within 0.3 eV can differ, since a flatter band nearby can outweigh that state.", "The remaining notes are on the crystal's structure and ground state.", "The gap in r²SCAN+rVV10 is typically 20 to 30% too narrow, by our tests."], "caution": "Some of these results are doubtful; see the notes after them.", "values": {"filled_shells": {"N 2p": {"electrons_per_atom": 3.9, "centre_eV": -7.65, "lower_mark_eV": -9.2, "upper_mark_eV": -4.3}, "H 1s": {"electrons_per_atom": 0.5, "centre_eV": -6.49, "lower_mark_eV": -9.1, "upper_mark_eV": -3.1}, "Cd 4d": {"electrons_per_atom": 10.0, "centre_eV": -6.54, "lower_mark_eV": -6.8, "upper_mark_eV": -6.0}, "C 2p": {"electrons_per_atom": 2.8, "centre_eV": -4.52, "lower_mark_eV": -9.3, "upper_mark_eV": -0.7}, "Cl 3p": {"electrons_per_atom": 5.7, "centre_eV": -1.26, "lower_mark_eV": -2.9, "upper_mark_eV": -0.5}}, "shares_within_0.3_eV_of_the_valence_band_top_percent": {"Cl 3p": 80, "C 2p": 12, "Cd 4d": 7, "the rest": 1}, "shares_within_0.3_eV_of_the_conduction_band_bottom_percent": {"C 2p": 42, "Cl 3p": 11, "H 1s": 2, "the rest": 44}, "shares_of_the_highest_filled_state_percent": {"Cl 3p": 75, "C 2p": 18, "Cd 4d": 6, "the rest": 1}, "shares_of_the_lowest_empty_state_percent": {"Cl 3p": 19, "H 1s": 2, "C 2p": 1, "the rest": 78}}, "structure": {"cell": {"a": 10.398, "b": 7.354, "c": 7.246, "beta": 94.05}, "sites": [["N", "4e", 0.2376, 0.0348, 0.5696], ["H", "4e", 0.177, 0.552, 0.9916], ["H", "4e", 0.2102, 0.1682, 0.5386], ["H", "4e", 0.2235, 0.0182, 0.7095], ["H", "4e", 0.3356, 0.6892, 0.8257], ["H", "4e", 0.4327, 0.2156, 0.7382], ["Cd", "2a", 0, 0, 0], ["C", "4e", 0.3731, 0.0134, 0.5354], ["C", "4e", 0.4081, 0.6079, 0.9016], ["C", "4e", 0.4629, 0.1216, 0.6346], ["Cl", "4e", 0.0356, 0.6979, 0.8066], ["Cl", "4e", 0.2436, 0.0457, 1.0045]], "relaxed_in": "r²SCAN+rVV10", "starting_structure": "a measured one from the Crystallography Open Database"}, "ground_state": {"method": "r²SCAN+rVV10", "program": "our DFT code", "energy_above_hull_meV_per_atom": 124, "magnetic_order": "none"}, "notes_on_the_results": {"notes": ["The rest of the states lies in shells that aren't named, such as most elements' outer s, or in no orbital, as between the atoms. At the conduction-band bottom it is so large that the named shells are a poor description. Most metals' empty p shells aren't projected on, so their neighbours' counts and shares take in part of that weight."]}, "run_times": {"this_property": ["Our DFT code, r²SCAN+rVV10 single point with density of states (46 atoms, 48 k-points, 384-point k-mesh for the density of states): 78 s on 16 vCPUs (AMD EPYC)."]}}